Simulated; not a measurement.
{"formula": "HfB2O5", "space_group": "P2_1/c", "property": "relaxed structure and ground state", "method": {"name": "LAK", "program": "VASP 6.6.1", "in_general": "The crystal is relaxed with density functional theory in VASP, a plane-wave PAW code, using LAK, a meta-GGA functional, with spin. DFT starts from a learned potential's guess (PET-MAD or PET-OMat) where that lies near the starting structure, and from the starting structure too where the guess goes far. A few collinear magnetic orders are tried wherever a moment survives, and the relaxation keeps the starting symmetry unless such an order lowers it. All this is at 0 K, for perfectly ordered crystals, without zero-point energy, spin–orbit coupling, a Hubbard U or long-range dispersion forces. VASP gives the energies, forces and stresses, and our own optimiser moves the atoms and the cell, with the stress corrected for the finite cutoff."}, "values": {"volume_Å3_per_atom": 8.61, "density_g_per_cm3": 6.76, "formation_energy_eV_per_atom": -3.009, "band_gap_eV": 5.03, "least_direct_gap_eV": 5.16, "magnetic_order": "none"}, "structure": {"cell": {"a": 4.408, "b": 6.938, "c": 9.006, "beta": 90.72}, "sites": [["Hf", "4e", 0.0014, 0.1129, 0.1707], ["B", "4e", 0.4652, 0.0865, 0.6662], ["B", "4e", 0.4723, 0.7297, 0.5764], ["O", "4e", 0.2136, 0.5896, 0.8205], ["O", "4e", 0.2315, 0.5979, 0.532], ["O", "4e", 0.3059, 0.1552, 0.808], ["O", "4e", 0.3295, 0.6045, 0.1505], ["O", "4e", 0.348, 0.2213, 0.5546]], "relaxed_in": "LAK", "starting_structure": "a calculated one from the Materials Project", "before_relaxation": {"space_group": "P2_1/c", "cell": {"a": 4.373, "b": 6.889, "c": 8.959, "beta": 90.62}, "sites": [["Hf", "4e", 0.0008, 0.1119, 0.1705], ["B", "4e", 0.464, 0.0869, 0.6668], ["B", "4e", 0.4731, 0.7287, 0.5762], ["O", "4e", 0.2123, 0.5904, 0.8201], ["O", "4e", 0.2306, 0.5965, 0.5317], ["O", "4e", 0.3034, 0.155, 0.8086], ["O", "4e", 0.329, 0.6052, 0.1508], ["O", "4e", 0.3464, 0.2224, 0.5553]]}}, "notes_on_the_results": {"notes": ["Relaxed HfB₂O₅: space group P2_1/c, 32 atoms in the primitive cell, 8.61 Å³ per atom, 6.76 g/cm³", "Neighbours: Hf has 8 O at 2.09 to 2.42 Å [2 more O at 3.26 to 3.34 Å]. B1 and B2 have 4 O at 1.42 to 1.54 Å. O1 and O2 have 1 B at 1.42 to 1.45 Å and 2 Hf at 2.09 to 2.27 Å. O3 has 2 B at 1.51 and 1.54 Å (112° apart) and 2 Hf at 2.31 and 2.42 Å. O4 and O5 have 2 B at 1.46 to 1.47 Å (121 to 125° apart) and 1 Hf at 2.19 Å. The shortest Hf–Hf distance is 3.45 Å.", "Formation energy: −3.009 eV per atom, from hcp Hf (space group P6_3/mmc), α-rhombohedral B (space group R-3m) and O₂ molecules.", "Magnetism: no moments survive from a start with parallel spins.", "Band gap (LAK): 5.03 eV, indirect, from the zone-boundary point k = (0.5, 0, 0) to Γ. The least direct gap is 5.16 eV, at a point near k = (0.03, 0.21, −0.1). Here k is in the reciprocal axes of the conventional cell."]}, "run_times": {"this_calculation": ["The learned potential PET-MAD, first guess at the structure, which DFT may not use (32 atoms): 17 s on 4 vCPUs (Intel Xeon).", "VASP, LAK single point (32 atoms, 24 k-points, spin-polarised, light settings): 8.6 min on 4 vCPUs (AMD EPYC).", "VASP, LAK single point (32 atoms, 72 k-points): 4.4 min on 16 vCPUs (AMD EPYC).", "The learned potential PET-OMat, finite-difference Hessian to precondition DFT's relaxation (32 atoms): 13 s on 4 vCPUs (AMD EPYC).", "VASP, LAK relaxation (32 atoms, 24 k-points, 3 steps): 4.7 min on 16 vCPUs (AMD EPYC).", "VASP, LAK single point with band energies (32 atoms, 36 k-points, bands at 147 k-points): 19 min on 16 vCPUs (AMD EPYC).", "Together these used 8.1 vCPU-hours."]}}